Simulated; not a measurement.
{"formula": "AgZn2AlTe4", "space_group": "I-42m", "property": "point defect", "of": {"defect": "Ag vacancy"}, "method": {"name": "HSE06 supercell at one k-point, with the atoms held where r²SCAN+rVV10 left them after a search in PBEsol, and corrected for its size", "program": "VASP 6.6.1, with our DFT code for the band gap and the permittivities, and pydefect 0.10.1 for the correction", "known_error": "This sort of defect wasn't checked systematically, but donors' levels deeper than 0.1 eV were 0.3 eV from measured ones on average, and anion vacancies' 0.5 eV."}, "notes": ["Charges from +1 to −1 were calculated, in a supercell of 48 atoms whose images lie 11.5 Å apart. There, at one mean-value k-point, away from Γ, VASP relaxed six defect structures with PBEsol, and then, with r²SCAN+rVV10, the best at each charge that the defect held. A relaxation stops, often at its first step in the second functional, once it is predicted to gain under 4 meV more in the first or 8 meV in the second, and that gain is counted. One that runs out of steps may have up to 50 meV left. The size correction (after Kumagai and Oba) uses a static permittivity of 10.0 to 10.1 by axis.", "A shallow level's depth isn't the hybrid's own, since the model takes its mass and permittivity from the study in r²SCAN.", "The remaining notes are on the crystal's structure and ground state.", "r²SCAN+rVV10 puts Cu's and Ag's filled d levels too high, so such a compound's gap is typically 0.6 to 1.1 eV too narrow, and can close.", "With spin–orbit coupling a gap in r²SCAN+rVV10 is usually too narrow, so it needn't be nearer the real one than the gap without."], "caution": "Some of these results are doubtful; see the notes after them.", "values": {"host_band_gap_eV": 2.08, "stable_charges": [0, -1], "transition_levels": [{"charges": "0/-1", "above_valence_band_eV": 0.05, "below_conduction_band_eV": 2.03, "kind": "shallow acceptor"}]}, "structure": {"cell": {"a": 6.202, "c": 12.129}, "sites": [["Ag", "2a", 0, 0, 0], ["Zn", "4d", 0, 0.5, 0.25], ["Al", "2b", 0, 0, 0.5], ["Te", "8i", 0.2406, 0.2406, 0.3719]], "relaxed_in": "r²SCAN+rVV10", "starting_structure": "a calculated one, made by putting other elements into a structure from the Materials Project or the Crystallography Open Database and relaxing it with the learned potential PET-OMat"}, "ground_state": {"method": "r²SCAN+rVV10", "program": "our DFT code", "energy_above_hull_meV_per_atom": 5, "magnetic_order": "none"}, "notes_on_the_results": {"notes": ["VASP then ran HSE06 on two of the defect's structures and on the perfect cell, with the atoms held. Those are the states that were stable in r²SCAN or might become so, and the hybrid hasn't tested any other charge. The valence-band top is the perfect cell's highest level, moved by r²SCAN's step from its k-point to the true top, and the gap of 2.1 eV is HSE06's by our DFT code. These values leave out spin–orbit coupling, which narrows the ground state's gap by 0.22 eV.", "As the Fermi level rises through the gap, the defect's charge goes from 0 to −1. (0/−1) is shallow: no deeper state of its hole was found, and a hydrogen-like model with a calculated band mass of 0.39 free-electron masses binds it by roughly 0.052 eV. No positive state was found to be stable in the gap.", "Counting from the valence-band top, the study from r²SCAN+rVV10's energies, in the same gap, has (0/−1) shallow, about 0.052 eV from the valence-band top by a hydrogen-like model.", "At a charge of −1, its 4 nearest Te (at first 2.76 Å away) move about 0.2 Å inwards.", "In HSE06 some of the charge is in a band at a charge of 0, so that state is left out.", "These further numbers aren't settled. A state at a charge of 0 isn't counted, since some of the charge is in a band. If it is counted, then by HSE06's own states, at 0 and −1, (0/−1) lies 0.08 eV above the valence-band top. The energy of so spread a hole depends on the cell. At its one k-point, the perfect crystal's highest filled level lies 0.17 eV below the valence-band top, and the hole gains up to 0.09 eV by exchange with itself."]}, "run_times": {"this_property": ["Our DFT code, r²SCAN single point, 2 runs (8 atoms): 8 s (36 k-points) and 14 s (200 k-points) on 4 vCPUs (Intel Xeon 6975P-C).", "Our DFT code, r²SCAN single point with band energies, 3 runs (8 atoms): from 8 s (36 k-points, bands at 13 k-points) to 22 s (36 k-points, bands at 49 k-points) on 4 vCPUs, summing to 38 s.", "Our DFT code, HSE06 single point with band energies (8 atoms, 75 k-points, bands at 2 k-points): 61 s on 16 vCPUs (Intel Xeon).", "Our DFT code, r²SCAN DFPT Γ-point phonons, permittivity and Born charges with their ground state (8 atoms, 75 k-points, 7×7×7 k-mesh for the density and further k-points of its own for the field's response): 3.4 min on 4 vCPUs (Intel Xeon 6975P-C).", "pydefect, finite-size charge corrections, 6 runs: 2 to 3 s each on 4 vCPUs, summing to 13 s.", "Its runs, timed or not, include those on the perfect crystal, and the semilocal search for the defect's structures."]}}